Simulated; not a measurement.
{"formula": "Na6ZnS4", "space_group": "P6_3mc", "property": "Raman spectrum", "method": {"name": "harmonic modes at Γ, from force constants, Born charges and Raman tensors by perturbation theory in r²SCAN, with Placzek's formula for a powder's areas at 532 nm and 300 K, off resonance", "program": "The DFT code, with our own scripts for the modes, their symmetries and their areas", "known_error": "In our tests on 40 insulators, half of 110 measured Raman lines were met within 1.4%, and nine in ten within 7%; the line of largest area was the one that is measured strongest in 8 of 10 crystals (whose spectra we took from memory), and no efficiency was set against a measured one."}, "notes": ["Strongest means of largest area. Widths aren't calculated, and a narrow line may stand taller.", "Only a few kinds of bond are examined in naming a mode's motion, so it may also stretch others.", "The remaining notes are on the crystal's structure and ground state.", "The gap in r²SCAN is typically 20 to 30% too narrow, by our tests."], "caution": "Some of these results are doubtful; see the notes after them.", "values": {"lines_allowed_by_symmetry": 28, "strongest_line_cm-1": 176, "strongest_line_percent_of_area": 18, "strongest_line_efficiency_1e-9_per_cm_per_sr": 43, "total_efficiency_1e-9_per_cm_per_sr": 240, "lines": [{"frequency_cm-1": 81, "symmetry": "E2", "area_percent_of_strongest": 42, "kinetic_energy_and_motion": "Na 52%, S 42%"}, {"frequency_cm-1": 95, "symmetry": "E2", "area_percent_of_strongest": 7, "kinetic_energy_and_motion": "Zn 44%, S 32%, Na 24%"}, {"frequency_cm-1": 102, "symmetry": "E2", "area_percent_of_strongest": "<1", "kinetic_energy_and_motion": "Na 86%"}, {"frequency_cm-1": 106, "symmetry": "E1", "area_percent_of_strongest": 9, "kinetic_energy_and_motion": "Na 78%"}, {"frequency_cm-1": 109, "symmetry": "E1", "area_percent_of_strongest": "<1", "kinetic_energy_and_motion": "Na 57%, S 29%"}, {"frequency_cm-1": 124, "symmetry": "A1", "area_percent_of_strongest": 52, "kinetic_energy_and_motion": "Na 56%, Zn 41%"}, {"frequency_cm-1": 125, "symmetry": "E2", "area_percent_of_strongest": 5, "kinetic_energy_and_motion": "Na 94%"}, {"frequency_cm-1": 135, "symmetry": "E2", "area_percent_of_strongest": 21, "kinetic_energy_and_motion": "Na 94%"}, {"frequency_cm-1": 146, "symmetry": "A1", "area_percent_of_strongest": 68, "kinetic_energy_and_motion": "Na 88%"}, {"frequency_cm-1": 150, "symmetry": "E1", "area_percent_of_strongest": 8, "kinetic_energy_and_motion": "Na 71%, Zn 25%"}, {"frequency_cm-1": 157, "symmetry": "E1", "area_percent_of_strongest": 6, "kinetic_energy_and_motion": "Na 89%"}, {"frequency_cm-1": 160, "symmetry": "E2", "area_percent_of_strongest": 10, "kinetic_energy_and_motion": "S 62%, Na 32%"}, {"frequency_cm-1": 165, "symmetry": "E1", "area_percent_of_strongest": 13, "kinetic_energy_and_motion": "S 54%, Na 42%"}, {"frequency_cm-1": 165, "symmetry": "A1", "area_percent_of_strongest": 58, "kinetic_energy_and_motion": "Na 96%"}, {"frequency_cm-1": 176, "symmetry": "A1", "area_percent_of_strongest": 100, "kinetic_energy_and_motion": "Na 53%, S 35%"}, {"frequency_cm-1": 183, "symmetry": "E1", "area_percent_of_strongest": 14, "kinetic_energy_and_motion": "Na 78%, S 22%"}, {"frequency_cm-1": 183, "symmetry": "E2", "area_percent_of_strongest": "<1", "kinetic_energy_and_motion": "Na 71%, S 29%"}, {"frequency_cm-1": 189, "symmetry": "E1", "area_percent_of_strongest": 13, "kinetic_energy_and_motion": "S 82%; bends ZnS₄ groups"}, {"frequency_cm-1": 197, "symmetry": "A1", "area_percent_of_strongest": 59, "kinetic_energy_and_motion": "Na 59%, S 40%"}, {"frequency_cm-1": 204, "symmetry": "E2", "area_percent_of_strongest": 1, "kinetic_energy_and_motion": "S 54%, Na 46%"}, {"frequency_cm-1": 206, "symmetry": "E1", "area_percent_of_strongest": 15, "kinetic_energy_and_motion": "S 57%, Na 39%"}, {"frequency_cm-1": 222, "symmetry": "E2", "area_percent_of_strongest": 14, "kinetic_energy_and_motion": "Na 66%, S 23%"}, {"frequency_cm-1": 234, "symmetry": "E2", "area_percent_of_strongest": 4, "kinetic_energy_and_motion": "S 70%, Na 19%; bends ZnS₄ groups"}, {"frequency_cm-1": 253, "symmetry": "E1", "area_percent_of_strongest": 7, "kinetic_energy_and_motion": "Na 81%, S 16%"}, {"frequency_cm-1": 277, "symmetry": "E2", "area_percent_of_strongest": 10, "kinetic_energy_and_motion": "S 72%, Na 17%; stretches Zn–S antisymmetrically"}, {"frequency_cm-1": 278, "symmetry": "A1", "area_percent_of_strongest": 17, "kinetic_energy_and_motion": "S 82%; stretches Zn–S antisymmetrically"}, {"frequency_cm-1": 286, "symmetry": "E1", "area_percent_of_strongest": 2, "kinetic_energy_and_motion": "S 72%, Zn 19%; stretches Zn–S antisymmetrically"}, {"frequency_cm-1": 305, "symmetry": "A1", "area_percent_of_strongest": 6, "kinetic_energy_and_motion": "S 99%; stretches Zn–S symmetrically"}], "optical_modes_by_where_symmetry_allows_them": {"Raman": "11E2", "Raman and infrared": "7A1 + 10E1", "neither Raman nor infrared": "3A2 + 8B1 + 3B2"}, "mean_electronic_permittivity": 3.61}, "structure": {"cell": {"a": 8.889, "c": 6.867}, "sites": [["Na", "6c", 0.1475, 0.8525, 0], ["Na", "6c", 0.4699, 0.5301, 0.327], ["Zn", "2b", "1/3", "2/3", 0.7101], ["S", "2b", "1/3", "2/3", 0.0549], ["S", "6c", 0.188, 0.812, 0.6033]], "relaxed_in": "r²SCAN", "starting_structure": "a calculated one from the Materials Project"}, "ground_state": {"method": "r²SCAN", "program": "dft", "energy_above_hull_meV_per_atom": 0, "magnetic_order": "none"}, "notes_on_the_results": {"notes": ["The line at 146 cm⁻¹ is 68% as strong as the strongest, so the calculation's error could make them change places.", "In the vibration at 176 cm⁻¹, with the largest move of an atom taken as 0.1 Å, the first-order changes of length include −0.01 to +0.02 Å for Zn–S (2.35 to 2.37 Å long) and −0.06 to +0.09 Å for Na–S (2.73 to 3.12 Å long, and changing most at 2.89).", "For the three strongest lines, the sites with at least 15% of the kinetic energy are: Na1 (34%), S2 (32%) and Na2 (19%) in the A1 line at 176 cm⁻¹; Na2 (73%) and Na1 (16%) in the A1 line at 146 cm⁻¹; Na1 (50%) and S2 (35%) in the A1 line at 197 cm⁻¹. An element's sites are numbered in the structure's order.", "With a least direct gap of only 2.75 eV in r²SCAN, the Raman strengths are rough, and in our test a gap of 1.2 eV gave ZnO the wrong strongest line. They grow fast as a gap narrows, so any error in the gap shows in them, and a laser of 2.33 eV that is near the real gap, or above it, gives other strengths, by resonance.", "Polar modes are given at their transverse frequencies, with only the Raman area that is scattered within about 15 cm⁻¹ of those. Their longitudinal and oblique waves scatter at other frequencies, up to 327 cm⁻¹, and are left out of the lines, the total and the shares.", "A separate calculation of its harmonic spectrum, by frozen waves, found no imaginary mode at its own wavevectors."]}, "run_times": {"this_property": ["r²SCAN DFPT Γ-point phonons, permittivity and Born charges with their ground state (22 atoms, 36 k-points, further k-points of its own for the field's response): 72 s on 16 vCPUs (AMD EPYC).", "r²SCAN DFPT Raman tensors and χ⁽²⁾ with their ground state (22 atoms, 36 k-points, further k-points of its own for the field's response): 2.6 min on 16 vCPUs (AMD EPYC).", "Together these used 62 vCPU-minutes."]}}